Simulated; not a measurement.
{"formula": "PmTbIn2Te4", "space_group": "P2/m", "property": "orbital make-up of the electronic states", "method": {"name": "r²SCAN+rVV10, with Löwdin's projections of the states", "program": "our DFT code", "known_error": "In our tests on 61 crystals, our DFT code and VASP agreed within 0.05 eV on a centre and 1 point on a share nine times in ten, but another choice of orbitals often changes a share by 10 to 60% of itself, and typically moves a centre by 0.1 eV, or by 0.3 for an early metal's d and 0.7 for a metal's p."}, "notes": ["Our DFT code projects the states on free atoms' orbitals, made orthogonal by Löwdin's method, and our own script averages over energy, so counts and shares are approximate.", "A shell's centre is the mean energy of the middle 80% of its filled states, over all its element's atoms, and its marks are the means around their 10% and 90% points. Its count includes its share of the bonds, so a formally empty shell has one too.", "Energies are from the Fermi level, and states are counted down to −17 eV. A shell may have gaps between its marks, so its centre is a mean and needn't be a level. Weight in a distant band can pull a mark far out, and the centre too.", "Densities of states are of both spins, and are converged to about 5%, except beside narrow peaks and in dips. Those at the Fermi level are averaged over about 0.1 eV, so beside a steep edge they take in its tail.", "The rest of the states lies in shells that aren't named, such as most elements' outer s, or in no orbital, as between the atoms. Most metals' empty p shells aren't projected on, so their neighbours' counts and shares take in part of that weight.", "The d shells of Pm and Tb are wide enough to take in part of the neighbours' states, so their weight in the filled states and at the Fermi level can be too high.", "These states are calculated without spin–orbit coupling, which would split In 5p and Te 5p.", "The remaining notes are on the crystal's structure and ground state.", "Pm and Tb are calculated as trivalent, with their 4f electrons held in the core, so those moments and levels are left out. Their PAW files are pslibrary's, regenerated with an added f projector that was set by agreement with VASP.", "The ground state's values with spin–orbit coupling are our DFT code's without it, plus the changes that VASP finds in r²SCAN, since our DFT code can't add it with our PAW files that hold 4f electrons in the core."], "caution": "The crystal's structure or ground state is in some doubt; see the notes after the results.", "structure": {"cell": {"a": 7.65, "b": 4.414, "c": 8.414, "beta": 107.61}, "sites": [["Pm", "1a", 0, 0, 0], ["Tb", "1e", 0.5, 0.5, 0], ["In", "1f", 0, 0.5, 0.5], ["In", "1g", 0.5, 0, 0.5], ["Te", "2m", 0.2636, 0, 0.7762], ["Te", "2n", 0.2471, 0.5, 0.2268]], "relaxed_in": "r²SCAN+rVV10", "starting_structure": "a calculated one from the Alexandria database"}, "values": {"filled_shells": {"Pm 5d": {"electrons_per_atom": 2.0, "centre_eV": null, "lower_mark_eV": null, "upper_mark_eV": -1.8}, "Tb 5d": {"electrons_per_atom": 1.9, "centre_eV": null, "lower_mark_eV": null, "upper_mark_eV": -1.8}, "In 5s": {"electrons_per_atom": 1.9, "centre_eV": -4.32, "lower_mark_eV": -6.4, "upper_mark_eV": -1.5}, "In 5p": {"electrons_per_atom": 1.1, "centre_eV": null, "lower_mark_eV": null, "upper_mark_eV": -2.9}, "Te 5s": {"electrons_per_atom": 1.7, "centre_eV": -11.89, "lower_mark_eV": -12.3, "upper_mark_eV": -10.6}, "Te 5p": {"electrons_per_atom": 4.5, "centre_eV": -3.44, "lower_mark_eV": -5.3, "upper_mark_eV": -2.1}}, "states_at_the_fermi_level_per_eV_per_atom": null, "mean_states_per_eV_per_atom_in_ranges_from_the_fermi_level": {"−1.5 to 0 eV": 0.094, "−0.3 to 0 eV": 0.008, "0 to 0.3 eV": 0.22, "0 to 1.5 eV": 0.65}, "shares_at_the_fermi_level_percent": {"Pm 5d": 41, "Tb 5d": 36, "Te 5p": 11, "In 5s": 2, "Te 5s": 1, "In 5p": 1, "the rest": 9}, "states_at_the_fermi_level_per_eV_per_atom_of_its_element": null}, "ground_state": {"method": "r²SCAN+rVV10", "program": "our DFT code", "energy_above_hull_meV_per_atom": 28, "magnetic_order_without_4f_moments": "none"}, "notes_on_the_results": {"notes": ["Part of Pm 5d lies far down, among the s bands, which pull its lower mark down to −9.8 eV, and can pull its centre too, which comes out at −3.72 eV, so neither is given as a value.", "Part of Tb 5d lies far down, among the s bands, which pull its lower mark down to −10.0 eV, and can pull its centre too, which comes out at −3.79 eV, so neither is given as a value.", "Part of In 5p lies far down, among the s bands, which pull its lower mark down to −12.0 eV, and can pull its centre too, which comes out at −5.31 eV, so neither is given as a value.", "No value is given for the states at the Fermi level, since the states vary too steeply with energy there for an average to describe them.", "Within 1.5 eV of the Fermi level the density of states, per eV and atom and averaged over about 0.1 eV, is highest (1.09) at +1.25 eV. Within 1.5 eV of the Fermi level it is lowest (0.009) at −0.15 eV.", "The remaining notes are on the crystal's structure and ground state.", "The ground state's bands, in r²SCAN+rVV10, touch or overlap only slightly, and that functional can close a real gap."]}, "run_times": {"this_property": ["Our DFT code, r²SCAN+rVV10 single point with density of states (8 atoms, 200 k-points, 1,080-point k-mesh for the density of states): 27 s on 16 vCPUs (AMD EPYC)."]}}